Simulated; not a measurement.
{"title": "A matched pair for the selective deposition of HfO₂: Hf(NMe₂)₄, with OctPO₃H₂ as the inhibitor, on W(110) and on HfO₂", "precursor": "Hf(NMe₂)₄ [tetrakis(dimethylamido)hafnium]", "inhibitor": "OctPO₃H₂ [octylphosphonic acid]", "co-reactant": "H₂O [water]", "series": ["Selective deposition: Hf(NMe₂)₄ [tetrakis(dimethylamido)hafnium], after each inhibitor, on two surfaces. The first is bare W(110), and the second is amorphous HfO₂ with 6.7 OH per nm²"], "method": "Plane-wave PAW DFT, on periodic slabs. Learned potentials quenched any glass and proposed the poses and paths, and r²SCAN+rVV10 refined the lowest, so it gives the structures, bond lengths and charges. The other functionals' energies are single points on those structures, with hybrids only where the slab has a gap. A lower pose or path may exist, and only a few sorts of first reaction were searched. On a layer those were up to three sorts at what is left of the surface, and one attack on the inhibitor.", "known_errors": "Such calculations failed our test of whether they predict a measured selectivity. A kinetic rule, which we fixed beforehand, turned their energies into a call of growth on one surface, on the other, or with no selectivity. It was right for 22 of 50 published cases (44%), where always saying “no selectivity” is right for 25. Of the 25 selective cases it got 6 and had 3 backwards, and it called 9 of the other 25 selective. Where all the functionals agreed it was right for 19 of 38. On 24 further cases it got 11, as does that same guess. This tests the slabs, the energies and that rule together, and says nothing of any one energy's accuracy. The simpler comparisons of rates that are given here weren't tested themselves, and neither they nor the methods' agreement should be read as a forecast of whether or where a film grows. Each surface is one small, ideal patch, which is taken to stay as it is. A rate is that of the most reactive site that was found, however scarce, so a face with few such sites can seem as reactive as one with many. Steps, grain boundaries, dirt, later reactions, the precursor's decomposition in the gas and the growth of nuclei are left out, so a ratio of first steps' rates isn't a film's selectivity. This method's transition states missed our check against measurements: r²SCAN+rVV10 put 18 of 19, mostly of small molecules on silicon and metals, lower against the gas than experiments do, and was off by 0.38 eV on average (76% of their mean size, or 3.7 decades in a rate at 250 °C), and rev-vdW-DF2 by 0.30 eV (59%). A second check judged r²SCAN+rVV10's mean errors by pass marks that we fixed beforehand. Its measurements are mostly of small molecules, and its desorptions mostly of weakly bound ones, near 200 K. The 55 free-energy barriers to desorption from metals were 22% off, mostly too high, which passes, but is no better than guessing one value for all (rev-vdW-DF2 was 30% off, mostly too low, and misses). Without Au and Ag r²SCAN+rVV10's error is 32%, which would miss. The 31 on bare oxides and graphite were 18% off, which passes (rev-vdW-DF2 was 29% off, and misses). The 20 prefactors of desorption were 1.5 decades off, mostly too high, which only just passes, but is no better than guessing one value for all. The 16 free-energy barriers to a first reaction on metals were 26% off, mostly too low, which misses (rev-vdW-DF2 was 26% off, mostly too low, and misses). The 14 free-energy barriers to a layer's decomposition on metals were 51% off, mostly too high, which misses, and is no better than guessing one value for all (rev-vdW-DF2 was 50% off, and misses). The worst was four times too high, in a perfect layer that left its fragments no free site, and 3 more layers gave no value. The 10 chances that a precursor reacts at a collision were 4.2 decades off, too high in 8, which misses, and is no better than guessing one value for all (rev-vdW-DF2 was 4.0 decades off, too high in 8, and misses). About half of those references are our estimates from the dose that saturates a face, whereas the calculation is for its best site. The 12 chances that H₂ or CH₄ reacts at a collision with a metal were 1.6 decades off, too high in 12, which passes (rev-vdW-DF2 was 1.0 decades off, too high in 10, and passes). The 43 full layers' densities were 27% off, which misses. On metals the outcome was right for 42 of 43 molecules that react on heating, and 18 of 27 that leave whole, which misses. Another 5 of its slowest cases hadn't ended. No rate was checked for a precursor of Mo, Ru or Hf, on a native oxide, or for any precursor on a layer.", "definitions": "Energies are electronic ones, in eV, with no zero-point term. A binding energy, a top and a reaction energy count from the surface and the molecule apart, and are negative where they lie lower. A reaction's top is its highest saddle, or what stands in for one, and its products may lie higher still. Its barrier is that top above the whole molecule's bound state, as it's given. No barrier was searched between that state and the gas or a path's start, so the desorption barrier is taken as the binding's size. A reaction's values are those of the site where its path was followed, and its product may lie lower at another. A table of the fastest reaction's rates takes each method's own fastest at each temperature. But on a layer each reaction's way in from the gas was followed too, and gives the top where it's the harder step. A layer's loss counts from the intact layer, with any co-reactant apart. It's that of one of the better-held molecules, so a weaker one may go sooner, and the last ones later. A method that has no value for it is given r²SCAN+rVV10's in the fates. Those and the uptakes are a freshly dosed layer's, before any co-reactant. A star marks what is bound to the surface, and ·H a molecule or ligand that has taken up a hydrogen.", "rates": {"about": "Rates are by transition-state theory, from each named method's energies on r²SCAN+rVV10's structures, with a value for each temperature. The spread is the range of the methods' logarithms. rev-vdW-DF2 and optB88-vdW are close kin, so their agreement shows little. Gases are ideal, with their translation, rigid rotation, symmetry number and spin. Calculated vibrations are r²SCAN+rVV10's harmonic ones, of the whole molecule and of the surface's light atoms that it engages. A small imaginary one counts as real, and any under 50 cm⁻¹ is raised to that. Estimated vibrations come from a rule of ours, which turns a gas's rigid motions into soft vibrations and is fitted to calculated ones, so their prefactors are only typical ones. On 919 calculated states, most of them outside that fit, it misses the free energy's thermal part by 12% on average (about 13-fold in a rate at 280 °C), and by far more with bulky ligands, so it's shifted to match a like calculated state where there is one. For a bulky precursor that is bonded or reacting on an insulator's layer, that shift instead comes from fits of ours to how tightly its structure is held, made on about 4,000 calculated states. With each face left out in turn, they miss those states' thermal part by 5% on average (about threefold in a rate at 250 °C). They're less sure in the most crowded states, and at a top that is no saddle. On a conductor's layer the same fits are used, and are less sure, since they were made on insulators. They're corrected there by half of their mean miss on the clean face, for that precursor or else for others. Every site is taken to cover 0.2 nm², to match the calculated one, to ignore its neighbours and to trap each molecule that strikes it while it's empty. Desorption follows from that by detailed balance. “At once” marks a constant over kT/h, about 10¹³ s⁻¹, where this theory fails and no spread is given. A reaction's rate is how fast an unreacted site is converted for good, if that were its only reaction. A product can fall back until its by-product leaves, or until a further step uses it up, which is assumed to take a second. Only the time that a site spends unreacted is counted, so a rate can exceed that step's. A layer's group that leaves as a molecule counts as lost only once it's in the gas. An H atom that splits off an arriving molecule on a metal is assumed not to return. The rate includes the wait for a molecule, so it can't exceed the collisions, and methods that all reach that limit may still differ on the barrier. Tunnelling, other conformers and a weakly bound molecule's free gliding are left out, so the spread isn't the whole error. These are single steps on an ideal face, and not rates of growth.", "celsius": [150, 250, 350], "pressures_Pa": {"precursor": 10, "inhibitor": 100, "co-reactant": 100}}, "surfaces": {"W(110)": {"is": "bare W(110)", "work_function_eV": {"r²SCAN+rVV10": 4.99}}, "HfO₂": {"is": "amorphous HfO₂ with 6.7 OH per nm²", "note": "This is one patch of 1.2 nm² of one glass, whose sites differ from each other and from other patches'.", "slab's_band_edges_from_the_vacuum_eV": {"r²SCAN+rVV10": {"highest_filled": -5.69, "lowest_empty": -1.4}, "HSE06-D3(BJ)": {"highest_filled": -6.39, "lowest_empty": -1.07}}}}, "precursor_on_the_clean_surfaces": {"W(110)": {"cell": "1.13 nm², 64 atoms before the gas, 3×3 k-points and 510 eV", "whole_molecule": {"held_by": "3 bonds between its Hf and the face's W and 3 bonds between its N and the face's W", "shortest_distances_Å": {"its Hf to the face's W": 2.97, "its N to the face's W": 2.3}, "its_most_stretched_bond": "Hf–N, by 7%", "bader_charge_of_the_bound_molecule_e": -0.37, "binding_energy_eV": {"r²SCAN+rVV10": -4.02, "rev-vdW-DF2": -3.41, "optB88-vdW": -3.36, "spread": "0.66 eV (16%)"}, "vibrations": "calculated", "desorption": {"log10_rate_constant_per_second": {"r²SCAN+rVV10": [-23.7, -14.6, -8.5], "rev-vdW-DF2": [-16.6, -8.8, -3.6], "optB88-vdW": [-15.9, -8.3, -3.2], "spread": [7.8, 6.3, 5.3]}}}, "fastest_reaction_by_r²SCAN+rVV10_at_250_C": {"equation": "Hf(NMe₂)₄ → C₈H₂₃HfN₄* + H*, by C–H scission", "sort": "scission of one of its C–H bonds", "lengths_at_its_top_Å": {"C–H, parting": 1.48}, "bader_charge_of_the_gas's_atoms_at_its_end_e": -1.24, "reaction_energy_eV": {"r²SCAN+rVV10": -4.89, "rev-vdW-DF2": -4.13, "optB88-vdW": -3.96, "spread": "0.93 eV (19%)"}, "vibrations": "calculated"}, "other_reactions": [{"equation": "Hf(NMe₂)₄ → Hf(NMe₂)₃* + NMe₂*", "doubts": ["Some of these results are doubtful; see the notes after them."], "r²SCAN+rVV10": {"reaction_energy_eV": -4.24}, "notes_on_the_results": {"doubts": ["At 250 °C its product mostly falls back.", "One of its bonds parts where no saddle was located, so its saddle is that of another stage."]}}]}, "HfO₂": {"cell": "1.19 nm², 105 atoms before the gas, 1×1 k-points and 540 eV", "doubts": ["Some of these results are doubtful; see the notes after them."], "whole_molecule": {"held_by": "1 bond between its Hf and the face's O, 1 bond between its N and the face's Hf and 1 hydrogen bond between its N and the face's H", "shortest_distances_Å": {"its Hf to the face's O": 2.13, "its N to the face's Hf": 2.33, "its N to the face's H": 1.88}, "its_most_stretched_bond": "Hf–N, by 11%", "bader_charge_of_the_bound_molecule_e": 0.07, "binding_energy_eV": {"r²SCAN+rVV10": -2.19, "rev-vdW-DF2": -1.83, "optB88-vdW": -2.14, "HSE06-D3(BJ)": -2.18, "ωB97M-V": -2.24, "spread": "0.41 eV (19%)"}, "vibrations": "calculated", "desorption": {"log10_rate_constant_per_second": {"r²SCAN+rVV10": [-2.5, 2.2, 5.5], "rev-vdW-DF2": [1.7, 5.7, 8.3], "optB88-vdW": [-1.9, 2.7, 5.9], "HSE06-D3(BJ)": [-2.4, 2.3, 5.5], "ωB97M-V": [-3.2, 1.7, 5.0], "spread": [4.9, 4.0, 3.3]}}}, "fastest_reaction_by_r²SCAN+rVV10_at_250_C": {"equation": "O–H* + Hf(NMe₂)₄ → O–Hf(NMe₂)₃* + HNMe₂", "doubts": ["Some of these results are doubtful; see the notes after them."], "sort": "exchange of its NMe₂ with the face's O–H", "lengths_at_its_top_Å": {"O–H, parting": 1.1, "H–N, forming": 1.5, "Hf–O, forming": 2.56}, "desorption_barrier_of_the_by_product_eV": {"r²SCAN+rVV10": 1.08, "rev-vdW-DF2": 0.94, "optB88-vdW": 1.08, "HSE06-D3(BJ)": 0.92, "ωB97M-V": 1.17, "spread": "0.25 eV (23%)"}, "vibrations": "calculated and estimated", "notes_on_the_results": {"doubts": ["Another proposed path, which might be lower, came to nothing in DFT."]}}, "other_reactions": [{"equation": "Hf(NMe₂)₄ → HfC₈H₂₄N₄(H)*, with what it took from the face in brackets", "no_result": "DFT followed it, but its top, its product or its rate was unsound, so its values are left out. As calculated it wasn't clearly faster than those that are given, though it might be."}, {"equation": "Hf(NMe₂)₄ → Hf(NMe₂)₃* + NMe₂*", "no_result": "DFT followed it, but its top, its product or its rate was unsound, so its values are left out. As calculated it wasn't clearly faster than those that are given, though it might be."}], "notes_on_the_results": {"doubts": ["The face has rearranged under the bound molecule, in that 1 of its Hf–O bonds parted. The binding includes that, and no barrier to it was searched for."]}}}, "inhibitor_on_the_clean_surfaces": {"W(110)": {"cell": "1.48 nm², 84 atoms before the gas, 3×3 k-points and 540 eV", "doubts": ["Some of these results are doubtful; see the notes after them."], "whole_molecule": {"held_by": "1 bond between its O and the face's W", "shortest_distances_Å": {"its O to the face's W": 2.09}, "its_most_stretched_bond": "O–H, by 4%", "bader_charge_of_the_bound_molecule_e": -0.16, "binding_energy_eV": {"r²SCAN+rVV10": -2.48, "rev-vdW-DF2": -2.14, "optB88-vdW": -2.31, "spread": "0.34 eV (14%)"}, "vibrations": "calculated", "desorption": {"log10_prefactor_per_second_at_250_C": 20.9, "log10_rate_constant_per_second": {"r²SCAN+rVV10": [-3.0, 0.8], "rev-vdW-DF2": [-4.6, 0.3, 3.6], "optB88-vdW": [-6.7, -1.4, 2.2]}}}, "fastest_reaction_by_r²SCAN+rVV10_at_250_C": {"equation": "OctPO₃H₂ → C₈H₁₈O₃P* + H*, by O–H scission", "doubts": ["Some of these results are doubtful; see the notes after them."], "sort": "scission of its O–H bond", "lengths_at_its_top_Å": {"O–H, parting": 1.14}, "bader_charge_of_the_gas's_atoms_at_its_end_e": -1.3, "reaction_energy_eV": {"r²SCAN+rVV10": -4.16, "rev-vdW-DF2": -3.67, "optB88-vdW": -3.84, "spread": "0.49 eV (12%)"}, "vibrations": "calculated", "log10_prefactor_per_second_at_250_C": 13.3, "notes_on_the_results": {"doubts": ["On its path the molecule comes near its periodic image, so the values include that contact."]}}, "other_reactions": [{"equation": "OctPO₃H₂ → C₈H₁₈O₃P* + H*, by C–H scission", "doubts": ["Some of these results are doubtful; see the notes after them."], "r²SCAN+rVV10": {"reaction_energy_eV": -2.96}, "notes_on_the_results": {"doubts": ["On its path the molecule comes near its periodic image, so the values include that contact.", "Its reaction energy is that of a lower form of the product, to which no way was calculated."]}}], "notes_on_the_results": {"doubts": ["The bound molecule comes within 2.0 Å of its periodic image, so its energy includes that contact."]}}, "HfO₂": {"cell": "2.39 nm², 210 atoms before the gas, 1×1 k-points and 540 eV", "whole_molecule": {"held_by": "1 bond between its O and the face's Hf and 2 hydrogen bonds between its H and the face's O", "shortest_distances_Å": {"its O to the face's Hf": 2.15, "its H to the face's O": 1.46}, "its_most_stretched_bond": "O–H, by 9%", "bader_charge_of_the_bound_molecule_e": -0.06, "binding_energy_eV": {"r²SCAN+rVV10": -2.39, "rev-vdW-DF2": -2.06, "optB88-vdW": -2.37, "HSE06-D3(BJ)": -2.52, "ωB97M-V": -2.33, "spread": "0.46 eV (19%)"}, "vibrations": "calculated", "desorption": {"log10_prefactor_per_second_at_250_C": 22.2, "log10_rate_constant_per_second": {"r²SCAN+rVV10": [-5.9, -0.5, 3.1], "rev-vdW-DF2": [-2.0, 2.7, 5.8], "optB88-vdW": [-5.7, -0.3, 3.3], "HSE06-D3(BJ)": [-7.5, -1.8, 2.1], "ωB97M-V": [-5.2, 0.1, 3.6], "spread": [5.5, 4.5, 3.7]}}}, "fastest_reaction_by_r²SCAN+rVV10_at_250_C": {"equation": "OH* + OctPO₃H₂ → C₈H₁₈O₃P* + H₂O, with further changes of bonds", "doubts": ["Some of these results are doubtful; see the notes after them."], "sort": "condensation of its O–H with the face's O–H group", "reaction_energy_with_the_by_product_in_the_gas_eV": {"r²SCAN+rVV10": -2.58, "rev-vdW-DF2": -2.25, "optB88-vdW": -2.57, "HSE06-D3(BJ)": -2.73, "ωB97M-V": -2.67, "spread": "0.48 eV (19%)"}, "desorption_barrier_of_the_by_product_eV": "The products lie under 0.1 eV higher apart than where the path ended, which may be a strained state.", "vibrations": "calculated and estimated", "notes_on_the_results": {"doubts": ["Its energy rises all the way to its products, with no transition state.", "Another proposed path, which might be lower, came to nothing in DFT.", "Bonds other than its own changed too, and the energies include that."]}}, "other_reactions": [{"equation": "OctPO₃H₂ → PC₈H₁₈O₃* + H*", "no_result": "DFT followed it, but its top, its product or its rate was unsound, so its values are left out. As calculated it wasn't clearly faster than those that are given, though it might be."}, {"equation": "OctPO₃H₂ → C₈H₁₈O₃P* + H*, by O–H scission", "doubts": ["Some of these results are doubtful; see the notes after them."], "r²SCAN+rVV10": {"reaction_energy_eV": -2.91}, "notes_on_the_results": {"doubts": ["At 250 °C its product mostly falls back.", "Another proposed path, which might be lower, came to nothing in DFT.", "A path with a saddle 0.11 eV lower was passed over, for its poorer product or its other stages."]}}]}}, "inhibitor_layers": {"W(110)": {"form": "a layer of PC₈H₁₈O₃ from OctPO₃H₂, held by O–W bonds (OctPO₃H₂ → PC₈H₁₈O₃* + ½ H₂)", "doubts": ["Some of these results are doubtful; see the notes after them."], "molecules_in_the_cell": 8, "molecules_per_nm2": 5.4, "height_Å": 14.0, "bonds_to_the_face": {"O–W": {"for_each_molecule": 2.5, "mean_Å": 2.21}}, "share_of_the_face_hidden_from_above": 1.0, "widest_opening_from_above_Å": 0.2, "widest_opening_with_one_missing_Å": 0.0, "loss_by_heat": {"equation": "C₈H₁₈O₃P* → C₈H₁₈O₂P* + O*", "doubts": ["An acid's layer on a metal may also decompose by C–H scission, which wasn't searched, and so may go far sooner than this.", "Some of these results are doubtful; see the notes after them."], "reaction_energy_eV": {"r²SCAN+rVV10": -0.28, "rev-vdW-DF2": -0.26, "optB88-vdW": -0.18, "spread": "0.10 eV (36%)"}, "vibrations": "estimated", "log10_rate_of_crossing_its_top_per_molecule_per_second": {"r²SCAN+rVV10": [1.9, 4.1, 5.6], "rev-vdW-DF2": [2.5, 4.6, 6.0], "optB88-vdW": [1.3, 3.6, 5.2], "spread": [1.2, 1.0, 0.8]}, "notes_on_the_results": {"doubts": ["By r²SCAN+rVV10 at 250 °C its product mostly falls back, so its rate of crossing is an upper limit on its decomposing by this path.", "Its top has no imaginary vibration among the atoms that were moved, so it's very flat, or needs more of the face to move.", "One of its bonds parts where no saddle was located, so its saddle is that of another stage.", "In C₈H₁₈O₃P* → C₈H₁₈O₂P* + O* nothing was followed to the gas. Its products lie where the path ended, which may be far above their lowest places. So the molecule may decompose nearly as fast as it crosses that top."]}}, "loss_by_H₂O": {"equation": "C₈H₁₈O₃P* + H₂O → OctPO₃H₂ + OH* (one of its paths)", "doubts": ["Some of these results are doubtful; see the notes after them."], "note": "In r²SCAN+rVV10 its top is crossed far faster than this, and the rate is set by the escape of what leaves.", "reaction_energy_with_the_by_product_adsorbed_eV": {"r²SCAN+rVV10": -0.08, "rev-vdW-DF2": -0.01, "optB88-vdW": -0.05, "spread": "0.07 eV"}, "vibrations": "calculated", "notes_on_the_results": {"doubts": ["The layer is crowded, in that its weakest molecule gains 0.8 eV less than a lone one in r²SCAN+rVV10. Any one molecule's loss can relieve that, so a fast loss may only thin the layer."]}}, "notes_on_the_results": {"doubts": ["The program warned of the cell with 8 molecules (density in vacuum).", "The program warned of the cell with 9 molecules (density in vacuum)."]}}, "HfO₂": {"form": "a layer of PC₈H₁₇O₃ and H from OctPO₃H₂, held by O–Hf bonds, in place of some of the face's OH (OctPO₃H₂ + OH* → PC₈H₁₇O₃* + H* + H₂O)", "doubts": ["Some of these results are doubtful; see the notes after them."], "height_Å": 10.9, "bonds_to_the_face": {"O–Hf": {"for_each_molecule": 2.2, "mean_Å": 2.2}}, "hydrogen_bonds": {"the face's O–H to its O": {"for_each_molecule": 0.2, "mean_Å": 1.49}, "its O–H to the face's O": {"for_each_molecule": 0.3, "mean_Å": 1.55}}, "share_of_the_face_hidden_from_above": 1.0, "widest_opening_from_above_Å": 0.0, "widest_opening_with_one_missing_Å": 0.2, "face's_protons_left_in_the_cell": {"O–H": 3}, "loss_by_heat": {"equation": "OctPO₃H₂* → OctPO₃H₂", "doubts": ["Some of these results are doubtful; see the notes after them."], "reaction_energy_with_the_by_product_in_the_gas_eV": {"r²SCAN+rVV10": 2.77, "rev-vdW-DF2": 2.44, "optB88-vdW": 3.1, "HSE06-D3(BJ)": 2.74, "ωB97M-V": 3.07, "spread": "0.66 eV (24%)"}, "vibrations": "calculated", "log10_rate_per_molecule_per_second": {"r²SCAN+rVV10": [-9.2, -3.2, 0.0], "rev-vdW-DF2": [-5.4, 1.2], "optB88-vdW": [-13.2, -6.3, -1.7], "HSE06-D3(BJ)": [-8.9, -2.9, 0.4], "ωB97M-V": [-12.9, -6.1, -1.5]}, "notes_on_the_results": {"doubts": ["Its saddle is very loose, or another motion's.", "The layer is crowded, in that its weakest molecule gains 1.1 eV less than a lone one in r²SCAN+rVV10. Any one molecule's loss can relieve that, so a fast loss may only thin the layer."]}}, "loss_by_H₂O": {"equation": "C₈H₁₈O₃P* + H₂O → OctPO₃H₂ + OH*", "doubts": ["Where a top has no imaginary vibration, its softest one is taken as the reaction's.", "Some of these results are doubtful; see the notes after them."], "vibrations": "calculated", "notes_on_the_results": {"doubts": ["A stretch of its way has no located saddle, and a higher one may lie there.", "Its top has no imaginary vibration among the atoms that were moved, so it's very flat, or needs more of the face to move.", "The layer is crowded, in that its weakest molecule gains 1.1 eV less than a lone one in r²SCAN+rVV10. Any one molecule's loss can relieve that, so a fast loss may only thin the layer."]}}, "notes_on_the_results": {"doubts": ["A lone molecule's first product reacted further as DFT relaxed it, and the layer is of what it became. In a crowded layer that might not happen.", "Its first molecule's energy is -2.10 eV in r²SCAN+rVV10, where the separate calculation of its reactions on the clean face gave -2.58, at another site or in another pose or cell."]}}}, "precursor_on_a_full_layer": {"W(110)": {"note": "These take the layer as given, though r²SCAN+rVV10 doesn't show it to stay at 150 or 250 or 350 °C.", "cell": "1.48 nm², with 324 atoms in the slab and its layer, 2×2 k-points and a cutoff of 540 eV", "whole_molecule": {"held_by": "no bond or hydrogen bond, going by distances", "shortest_distances_Å": {"its H to an inhibitor's H": 2.2}, "height_of_its_Hf_above_the_undisturbed_layer's_highest_heavy_atom_Å": 3.0, "bader_charge_of_the_bound_molecule_e": 0.01, "binding_energy_eV": {"r²SCAN+rVV10": -0.6, "rev-vdW-DF2": -0.54, "optB88-vdW": -0.83, "spread": "0.29 eV (48%)"}, "vibrations": "estimated", "desorption": {"log10_rate_constant_per_second": {"r²SCAN+rVV10": ["at once", "at once", "at once"], "rev-vdW-DF2": ["at once", "at once", "at once"], "optB88-vdW": [10.5, 12.2, "at once"]}}}}, "HfO₂": {"note": "These take the layer as given, though r²SCAN+rVV10 doesn't show it to stay at 350 °C.", "cell": "1.19 nm², with 273 atoms in the slab and its layer, 1×1 k-points and a cutoff of 540 eV", "not_searched": ["The clean face's reaction Hf(NMe₂)₄ → Hf(NMe₂)₃* + NMe₂* wasn't searched here."], "whole_molecule": {"held_by": "no bond or hydrogen bond, going by distances", "shortest_distances_Å": {"its H to an inhibitor's H": 2.25}, "height_of_its_Hf_above_the_undisturbed_layer's_highest_heavy_atom_Å": 2.3, "bader_charge_of_the_bound_molecule_e": 0.02, "binding_energy_eV": {"r²SCAN+rVV10": -0.6, "rev-vdW-DF2": -0.53, "optB88-vdW": -0.83, "HSE06-D3(BJ)": -0.6, "spread": "0.30 eV (50%)"}, "vibrations": "estimated", "desorption": {"log10_rate_constant_per_second": {"r²SCAN+rVV10": ["at once", "at once", "at once"], "rev-vdW-DF2": ["at once", "at once", "at once"], "optB88-vdW": [10.5, 12.2, "at once"], "HSE06-D3(BJ)": ["at once", "at once", "at once"]}}}, "notes_on_the_results": {"doubts": ["The search met a form of the layer that lies 0.37 eV below the one that it was given, and its energies count from that."]}}}, "precursor_on_a_layer_with_one_molecule_missing": {"W(110)": {"note": "These take the layer as given, though r²SCAN+rVV10 doesn't show it to stay at 150 or 250 or 350 °C.", "cell": "1.48 nm², with 294 atoms in the slab and its layer, 2×2 k-points and a cutoff of 540 eV", "whole_molecule": {"held_by": "no bond or hydrogen bond, going by distances", "shortest_distances_Å": {"its Hf to an inhibitor's H": 3.32}, "height_of_its_Hf_above_the_undisturbed_layer's_highest_heavy_atom_Å": 3.2, "bader_charge_of_the_bound_molecule_e": 0.02, "binding_energy_eV": {"r²SCAN+rVV10": -0.56, "rev-vdW-DF2": -0.48, "optB88-vdW": -0.74, "spread": "0.26 eV (46%)"}, "vibrations": "estimated", "desorption": {"log10_rate_constant_per_second": {"r²SCAN+rVV10": ["at once", "at once", "at once"], "rev-vdW-DF2": ["at once", "at once", "at once"], "optB88-vdW": [11.6, "at once", "at once"]}}}, "notes_on_the_results": {"doubts": ["The search met a form of the layer that lies 0.40 eV below the one that it was given, and its energies count from that."]}}, "HfO₂": {"note": "These take the layer as given, though r²SCAN+rVV10 doesn't show it to stay at 350 °C.", "cell": "1.19 nm², with 245 atoms in the slab and its layer, 1×1 k-points and a cutoff of 540 eV", "not_searched": ["The clean face's reaction Hf(NMe₂)₄ → Hf(NMe₂)₃* + NMe₂* wasn't searched here."], "whole_molecule": {"held_by": "no bond or hydrogen bond, going by distances", "shortest_distances_Å": {"its H to an inhibitor's H": 2.27}, "height_of_its_Hf_above_the_undisturbed_layer's_highest_heavy_atom_Å": 0.4, "bader_charge_of_the_bound_molecule_e": 0.01, "binding_energy_eV": {"r²SCAN+rVV10": -0.73, "rev-vdW-DF2": -0.67, "optB88-vdW": -1.06, "HSE06-D3(BJ)": -0.75, "ωB97M-V": -0.83, "spread": "0.39 eV (53%)"}, "vibrations": "estimated", "desorption": {"log10_rate_constant_per_second": {"r²SCAN+rVV10": [11.7, "at once", "at once"], "rev-vdW-DF2": [12.4, "at once", "at once"], "optB88-vdW": [7.8, 10.0, 11.4], "HSE06-D3(BJ)": [11.4, 12.9, "at once"], "ωB97M-V": [10.6, 12.2, "at once"], "spread": [4.6, null, null]}}}, "notes_on_the_results": {"doubts": ["The search met a form of the layer that lies 0.52 eV below the one that it was given, and its energies count from that."]}}}, "comparison": {"about": "These are calculated steps on ideal slabs, and no forecast of whether or where a film grows, even where the methods agree. A rule that we built on such steps called 22 of 50 published cases of selective deposition rightly (44%), where always saying “no selectivity” gets 25. What follows comes from the same states as the rates above. The precursor's uptake is how often an empty site gains it for at least a second. Where the bound molecule stays that long, every collision is assumed to count, less any that a calculated saddle before that state turns back. Otherwise it's the collisions times the chance of its likeliest reaction that leaves its central atom there. It has a range where a product can fall back or carry that atom off, or where the whole molecule, if it ignored its neighbours, would fill most sites but leaves within a second, as the further step that uses that state up takes a second or no time. Where r²SCAN+rVV10 has a by-product leave within that second, its calculated exit is the further step, and gives no range. By our own criterion the inhibitor stays where a lone molecule takes the layer's form within 100 s at 100 Pa, and then can't return to the gas within a second. A form that loses an H to a metal, or an acidic one to a bare metallic nitride's N or a metal's adsorbed O (whose hop to the metal is assumed), stays instead unless it's over 0.2 eV uphill in free energy, with that H adsorbed or gone as H₂ at 0.1 Pa, and always where we lack the H's energy. The layer is then taken to be complete, unless heat removes one of its molecules, or takes one over the top of a scission on a metal (other than a β hydrogen's), within a second, which may only thin it, and the precursor then has no rate. Nor has it where a form that wouldn't last crosses such a top, or loses one of two fragments other than H, sooner than it returns to the gas. Otherwise, where no form stays the surface is taken to be clean, though a few molecules may still break there, and where only another form does, whose layer wasn't calculated, the precursor has no rate. A layer is full by our own cut-off on what a further molecule gains, and a missing molecule's site is as it was before the inhibitor came. Further bonds, cross-links and reactions of a molecule's leftover ligands are left out, and only a few sorts of loss were searched. A form that has given off a by-product is assumed not to return, though on a hydroxylated oxide it might, by taking a neighbouring OH's proton.", "the_inhibitor's_fate": {"W(110)": {"note": "These leave out a possible way of decomposing, which wasn't searched.", "r²SCAN+rVV10": ["thins or decomposes", "thins or decomposes", "thins or decomposes"], "rev-vdW-DF2": ["thins or decomposes", "thins or decomposes", "thins or decomposes"], "optB88-vdW": ["thins or decomposes", "thins or decomposes", "thins or decomposes"]}, "HfO₂": {"r²SCAN+rVV10": ["stays as fragments", "stays as fragments", "thins or decomposes"], "rev-vdW-DF2": ["stays as fragments", "stays as fragments", "thins or decomposes"], "optB88-vdW": ["stays as fragments", "stays as fragments", "stays as fragments"], "HSE06-D3(BJ)": ["stays as fragments", "stays as fragments", "thins or decomposes"], "ωB97M-V": ["stays as fragments", "stays as fragments", "stays as fragments"]}}, "log10_of_the_precursor's_uptake_on_W(110)_over_that_on_HfO₂": {"without the inhibitor": {"r²SCAN+rVV10": [0.0, 0.0, 0.0], "rev-vdW-DF2": [0.0, 0.0, 0.2], "optB88-vdW": [0.0, 0.0, 0.0], "spread": [0.0, 0.0, 0.2]}}, "at_250_C": {"the inhibitor": "By r²SCAN+rVV10, on W(110) the inhibitor thins or decomposes, and on HfO₂ it stays as fragments. On W(110) heat breaks up a better-held molecule of the layer in very roughly 10^-4 s (C₈H₁₈O₃P* → C₈H₁₈O₂P* + O*, -0.3 eV), though its fragments may rejoin. What that leaves can differ from the calculated gap. On HfO₂ the layer is of what a lone molecule went on to become (OctPO₃H₂ + OH* → PC₈H₁₇O₃* + H* + H₂O) after condensation of its O–H with the face's O–H group, which might not happen in a crowd. The film's own surface is like HfO₂, so in this model further doses of the inhibitor would fare on the film as they do there.", "without the inhibitor": "By r²SCAN+rVV10, on W(110) the precursor binds by 4.0 eV and stays, and is assumed to be taken up at every collision, which is an upper limit, as any barrier on its way in is left out. On HfO₂ the precursor is taken up by reacting (O–H* + Hf(NMe₂)₄ → O–Hf(NMe₂)₃* + HNMe₂), at about 10^4 s⁻¹. Its calculated uptake is within tenfold on the two by all 3 methods. It's over 1 s⁻¹ on both by all 3 methods."}}, "run_times": {"about": "Measured hours of all the calculations that this pair draws on, most of which other records share. A card is a GPU.", "programs": ["dft", "dft", "PET-MAD-S 1.6.0", "dft-python", "simple-dftd3 1.7"], "r²SCAN+rVV10": {"core_hours": 4379.42}, "rev-vdW-DF2": {"core_hours": 390.52}, "optB88-vdW": {"core_hours": 432.13}, "HSE06-D3(BJ)": {"core_hours": 401.84, "card_hours": 0.08}, "ωB97M-V": {"core_hours": 1182.13, "card_hours": 0.19}, "searches, and other runs": {"core_hours": 2560.63, "card_hours": 0.37}}}